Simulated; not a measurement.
{"formula": "MnSiN2", "space_group": "Pna2_1", "property": "phonon spectrum", "method": {"name": "harmonic phonons by finite displacements in r²SCAN", "program": "The DFT code for the forces and phonopy 4.13 for the interpolation, with our own scripts for the force constants and sums", "known_error": "In our tests of r²SCAN on magnetic insulators, mostly with a U, the highest optical frequency at Γ, without any longitudinal shift, was typically 1% from the measured one and at worst 35% (17 crystals), and the entropy, which lacks the spins' part, up to 22% too low (4)."}, "notes": ["The force constants are from frozen waves at 8 distinct wavevectors, on a superlattice that is at least 10 Å across.", "The LO–TO splitting is from Born charges and ε∞ found by perturbation theory with PBEsol+U, on the crystal as relaxed in PBEsol+U, with a U of 3.9 eV on Mn, so the longitudinal modes and the highest frequency are less sure than the rest.", "The optical frequencies at Γ are without the shift of the longitudinal modes.", "The sums over the modes are given whether or not the crystal survives to each temperature, and leave out anharmonicity, thermal expansion and the spins' part.", "An instability between the calculated wavevectors could be missed, as could a weak one to a uniform strain.", "The Debye temperature is that of a Debye spectrum with the same mean frequency, and can lie far from the usual one, which rests on the sound waves.", "The dispersion's lines are in the reciprocal axes of the conventional cell, and run from Γ up to the wave that doubles the primitive cell. A point with * is interpolated, which is least sure for the lowest branches, and can make a real mode imaginary. At ζ = 0 the longitudinal modes have their shift for that direction.", "Wavevectors q are in the reciprocal axes of the conventional cell.", "The remaining notes are on the crystal's structure and ground state.", "A real form can lie above another if it is made at high pressure or temperature. DFT can also misrank two forms, as r²SCAN puts rutile above anatase, and hcp Co above bcc.", "r²SCAN can choose the wrong magnetic order, or give one to a crystal that really has none."], "caution": "The crystal's structure or ground state is in some doubt; see the notes after the results.", "structure": {"cell": {"a": 5.234, "b": 6.446, "c": 5.074}, "sites": [["Mn", "4a", 0.077, 0.1252, 0], ["Si", "4a", 0.0692, 0.6249, 0.0028], ["N", "4a", 0.0511, 0.5926, 0.3441], ["N", "4a", 0.1112, 0.1579, 0.413]], "relaxed_in": "r²SCAN", "starting_structure": "a measured one from the Crystallography Open Database"}, "values": {"has_imaginary_modes": false, "highest_frequency_cm-1": 993, "optical_frequencies_at_gamma_cm-1": [141, 147, 155, 170, 170, 171, 177, 186, 194, 260, 270, 294, 296, 302, 378, 380, 406, 412, 432, 459, 474, 485, 494, 512, 524, 539, 552, 564, 592, 616, 617, 659, 687, 699, 708, 734, 748, 871, 874, 877, 900, 906, 906, 923, 945], "highest_longitudinal_frequency_at_gamma_cm-1": 993, "frequencies_at_zone_boundary_cm-1": {"q = (0, 1/2, 0)": [111, 111, 114, 114, 158, 158, 186, 186, 194, 194, 196, 196, 268, 268, 284, 284, 288, 288, 413, 413, 438, 438, 456, 456, 471, 471, 526, 526, 556, 556, 584, 584, 614, 614, 676, 676, 705, 705, 775, 775, 872, 872, 904, 904, 914, 914, 958, 958], "q = (0, 0, 1/2)": [119, 119, 125, 125, 155, 155, 162, 162, 175, 175, 184, 184, 270, 270, 308, 308, 326, 326, 409, 409, 432, 432, 438, 438, 494, 494, 521, 521, 535, 535, 578, 578, 630, 630, 680, 680, 716, 716, 773, 773, 873, 873, 875, 875, 928, 928, 958, 958], "q = (1/2, 0, 0)": [124, 124, 129, 129, 153, 153, 162, 162, 179, 179, 184, 184, 283, 283, 301, 301, 316, 316, 413, 413, 422, 422, 465, 465, 496, 496, 497, 497, 533, 533, 579, 579, 620, 620, 687, 687, 718, 718, 735, 735, 875, 875, 903, 903, 924, 924, 950, 950], "q = (0, 1/2, 1/2)": [133, 133, 139, 139, 153, 153, 163, 163, 185, 185, 201, 201, 270, 270, 287, 287, 374, 374, 376, 376, 414, 414, 448, 448, 480, 480, 516, 516, 552, 552, 575, 575, 624, 624, 692, 692, 706, 706, 783, 783, 872, 872, 881, 881, 936, 936, 948, 948], "q = (1/2, 1/2, 0)": [134, 134, 135, 135, 161, 161, 162, 162, 187, 187, 196, 196, 283, 283, 288, 288, 366, 366, 382, 382, 428, 428, 435, 435, 473, 473, 527, 527, 536, 536, 572, 572, 620, 620, 691, 691, 705, 705, 756, 756, 877, 877, 902, 902, 924, 924, 949, 949], "q = (1/2, 1/2, 1/2)": [140, 140, 144, 144, 164, 164, 173, 173, 186, 186, 190, 190, 299, 299, 300, 300, 360, 360, 366, 366, 442, 442, 445, 445, 481, 481, 504, 504, 534, 534, 558, 558, 644, 644, 660, 660, 747, 747, 768, 768, 873, 873, 879, 879, 940, 940, 947, 947], "q = (1/2, 0, 1/2)": [146, 146, 146, 146, 158, 158, 158, 158, 178, 178, 178, 178, 294, 294, 294, 294, 380, 380, 380, 380, 433, 433, 433, 433, 485, 485, 485, 485, 556, 556, 556, 556, 664, 664, 664, 664, 743, 743, 743, 743, 875, 875, 875, 875, 946, 946, 946, 946]}, "dispersion_cm-1": {"(ζ, 0, 0)": {"ζ = 0": [0, 0, 0, 141, 147, 155, 170, 170, 171, 177, 186, 194, 270, 272, 294, 296, 302, 378, 381, 406, 412, 432, 459, 474, 494, 499, 512, 524, 539, 552, 592, 604, 616, 617, 686, 687, 699, 708, 734, 749, 871, 877, 900, 906, 907, 923, 928, 992], "ζ = 1/4*": [68, 75, 121, 144, 151, 159, 160, 165, 167, 179, 183, 189, 267, 274, 296, 299, 309, 360, 381, 408, 424, 430, 469, 472, 486, 507, 507, 514, 523, 545, 581, 592, 617, 622, 679, 696, 706, 711, 739, 741, 872, 877, 901, 905, 918, 924, 927, 980], "ζ = 1/2": [124, 124, 129, 129, 153, 153, 162, 162, 179, 179, 184, 184, 283, 283, 301, 301, 316, 316, 413, 413, 422, 422, 465, 465, 496, 496, 497, 497, 533, 533, 579, 579, 620, 620, 687, 687, 718, 718, 735, 735, 875, 875, 903, 903, 924, 924, 950, 950]}, "(0, ζ, 0)": {"ζ = 0": [0, 0, 0, 141, 147, 155, 170, 170, 171, 177, 186, 194, 260, 270, 294, 302, 310, 378, 380, 406, 416, 432, 459, 474, 485, 506, 512, 527, 539, 552, 564, 592, 616, 617, 659, 687, 700, 734, 748, 773, 871, 874, 900, 901, 906, 923, 945, 978], "ζ = 1/4*": [60, 61, 108, 142, 147, 157, 161, 174, 183, 190, 190, 193, 265, 274, 288, 298, 298, 322, 407, 416, 420, 437, 453, 465, 478, 489, 517, 535, 542, 554, 572, 591, 615, 617, 665, 684, 701, 718, 764, 775, 871, 873, 901, 905, 906, 921, 947, 972], "ζ = 1/2": [111, 111, 114, 114, 158, 158, 186, 186, 194, 194, 196, 196, 268, 268, 284, 284, 288, 288, 413, 413, 438, 438, 456, 456, 471, 471, 526, 526, 556, 556, 584, 584, 614, 614, 676, 676, 705, 705, 775, 775, 872, 872, 904, 904, 914, 914, 958, 958]}, "(0, 0, ζ)": {"ζ = 0": [0, 0, 0, 141, 147, 155, 170, 170, 171, 177, 186, 194, 260, 289, 296, 297, 302, 378, 380, 406, 412, 432, 460, 475, 485, 494, 524, 539, 544, 552, 564, 592, 616, 621, 659, 699, 708, 734, 748, 754, 871, 874, 877, 900, 907, 923, 945, 993], "ζ = 1/4*": [69, 73, 129, 140, 151, 157, 164, 166, 169, 178, 179, 179, 265, 268, 297, 298, 315, 376, 383, 409, 413, 432, 449, 483, 486, 489, 515, 528, 538, 552, 563, 588, 623, 641, 643, 698, 710, 728, 761, 765, 871, 874, 874, 889, 915, 929, 945, 982], "ζ = 1/2": [119, 119, 125, 125, 155, 155, 162, 162, 175, 175, 184, 184, 270, 270, 308, 308, 326, 326, 409, 409, 432, 432, 438, 438, 494, 494, 521, 521, 535, 535, 578, 578, 630, 630, 680, 680, 716, 716, 773, 773, 873, 873, 875, 875, 928, 928, 958, 958]}}, "density_of_states": {"bin_width_cm-1": 50, "percent_of_modes": [0, 1, 7, 16, 0, 8, 3, 3, 8, 7, 7, 5, 4, 4, 5, 4, 0, 8, 7, 2]}, "mean_frequency_cm-1": 486, "mean_frequency_by_element_cm-1": {"Mn": 196, "Si": 518, "N": 616}, "debye_temperature_of_the_mean_frequency_K": 933, "widest_gap_cm-1": 84, "branch_groups": [{"branches": 12, "range_cm-1": [0, 205], "kinetic_energy_percent": {"Mn": 83, "N": 10}}, {"branches": 20, "range_cm-1": [260, 604], "kinetic_energy_percent": {"N": 55, "Si": 35, "Mn": 10}}, {"branches": 8, "range_cm-1": [614, 787], "kinetic_energy_percent": {"N": 66, "Si": 33}}, {"branches": 8, "range_cm-1": [871, 993], "kinetic_energy_percent": {"N": 81, "Si": 19}}], "zero_point_energy_meV_per_atom": 90.5, "vibrational_free_energy_meV_per_atom": {"50 K": 90, "100 K": 90, "200 K": 84, "298 K": 72, "600 K": 6, "1000 K": -134}, "vibrational_entropy_J_per_K_mol_atoms": {"50 K": 0.5, "100 K": 2.8, "200 K": 8.5, "298 K": 14.0, "600 K": 27.5, "1000 K": 39.1}, "isochoric_heat_capacity_J_per_K_mol_atoms": {"50 K": 1.6, "100 K": 5.3, "200 K": 11.6, "298 K": 16.0, "600 K": 21.8, "1000 K": 23.7}, "isochoric_specific_heat_at_298_K_J_per_g_K": 0.577, "mean_on_site_force_constant_N_per_m": {"Mn": 152, "Si": 530, "N": 356}, "rms_displacement_along_one_axis_at_298_K_Å": {"Mn": 0.073, "Si": 0.055, "N": 0.065}, "rms_displacement_along_one_axis_at_0_K_Å": {"Mn": 0.042, "Si": 0.039, "N": 0.05}, "rms_displacement_by_axis_at_298_K_Å": {"Mn": {"a": 0.075, "b": 0.069, "c": 0.073}, "Si": {"a": 0.055, "b": 0.055, "c": 0.055}, "N": {"a": 0.066, "b": 0.064, "c": 0.066}}}, "ground_state": {"method": "r²SCAN", "program": "dft", "energy_above_hull_meV_per_atom": 7, "magnetic_order": "antiferromagnetic"}, "notes_on_the_results": {"notes": ["The zone's boundary is listed only where a wave doubles the cell. The softest mode there has 64% of its kinetic energy on Mn, 18% on N and 18% on Si, and moves the atoms mostly along c. Mn moves furthest.", "The forces are those of its calculated antiferromagnetic order at 0 K.", "The remaining notes are on the crystal's structure and ground state.", "The crystal lies 7 meV per atom above another structure of this formula, one from our own calculations in space group I-42d.", "Without a U, the gap in r²SCAN of a compound with moments on an open d shell can be several times too narrow."]}, "run_times": {"this_property": ["r²SCAN single point, 109 runs (spin-polarised): from 14 s (16 atoms, 128 k-points) to 70 s (32 atoms, 64 k-points) on 16 vCPUs (AMD EPYC), summing to 69 min.", "PBEsol+U single point (16 atoms, 72 k-points, spin-polarised): 17 s on 4 vCPUs (AMD EPYC).", "PBEsol+U single point (16 atoms, 200 k-points, spin-polarised): 16 s on 16 vCPUs (AMD EPYC).", "PBEsol+U relaxation (16 atoms, 72 k-points, spin-polarised, 6 steps): 13 s on 16 vCPUs (AMD EPYC).", "PBEsol+U single point with band energies, 2 runs (16 atoms, 200 k-points, spin-polarised): 17 s (bands at 20 k-points) and 28 s (bands at 130 k-points) on 16 vCPUs (AMD EPYC).", "PBEsol+U DFPT permittivity and Born charges with their ground state (16 atoms, 72 k-points, 288-point k-mesh for the field's response in a reduced basis, 640-point k-mesh for the sum of the electric susceptibility, spin-polarised): 4.0 min on 16 vCPUs (AMD EPYC).", "phonopy, phonon spectrum and thermal properties from given force constants (16 atoms): 4 s on 4 vCPUs (AMD EPYC).", "phonopy, phonon density of states from given force constants (16 atoms): 3 s on 4 vCPUs (AMD EPYC).", "phonopy, phonon dispersion from given force constants (16 atoms): 2 s on 4 vCPUs (AMD EPYC).", "Together these used 20 vCPU-hours."]}}